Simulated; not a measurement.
{"formula": "NiCu9Au2", "space_group": "P-1", "property": "Bader charges", "method": {"name": "r²SCAN, with Bader's analysis of the density", "program": "our DFT code", "known_error": "In our tests on over 100 crystals, our DFT code's and VASP's mean charges of an element differed by 0.01 e in the median, and by about 0.3 e at most, in perchlorates, where our DFT code's match a calculation with all the electrons."}, "notes": ["Sites are numbered by element in the order of the structure's list, and are given only where an element's atoms differ by 0.05 e or more.", "A Bader charge is not an oxidation state: in a salt it's usually smaller, and in an alloy it also counts how the atoms share the space.", "Our own script averages the atoms' charges, and gives any maximum of the density on a bond between two like atoms of a non-metal or metalloid to those atoms.", "Electrons between the atoms, as in an electride, count as an atom's unless the density has a maximum there.", "The values leave out spin–orbit coupling."], "structure": {"cell": {"a": 4.445, "b": 5.904, "c": 6.362, "alpha": 68.25, "beta": 88.24, "gamma": 74.72}, "sites": [["Ni", "1a", 0, 0, 0], ["Cu", "1h", 0.5, 0.5, 0.5], ["Cu", "2i", 0.0873, 0.2364, 0.5887], ["Cu", "2i", 0.2396, 0.7689, 0.7398], ["Cu", "2i", 0.3366, 0.9924, 0.3349], ["Cu", "2i", 0.4188, 0.2329, 0.9175], ["Au", "2i", 0.1779, 0.5003, 0.1735]], "relaxed_in": "r²SCAN", "starting_structure": "a calculated one from the Alexandria database"}, "values": {"mean_charges_e": {"Ni": 0.02, "Cu": 0.11, "Au": -0.52}, "charges_of_unlike_sites_e": {"Cu1": 0.13, "Cu2": 0.11, "Cu3": 0.14, "Cu4": 0.06, "Cu5": 0.14}, "mean_basin_volumes_Å3": {"Ni": 11.5, "Cu": 11.4, "Au": 17.6}}, "ground_state": {"method": "r²SCAN", "program": "our DFT code", "energy_above_hull_meV_per_atom": 28, "magnetic_order": "none"}, "run_times": {"this_property": ["Our DFT code, r²SCAN single point with Bader charges (12 atoms, 616 k-points): 75 s on 16 vCPUs (Intel Xeon)."]}}